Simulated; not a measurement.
{"series": "H that takes the H off one passivated site (at H109, a dangling bond on Si, backed by two Si and one Ge (a model of the Pb1 centre)) in a stack of SiO₂ on strained Si₀.₅Ge₀.₅(001), by that H", "what_changes": "that H", "about": "These values are gathered from the members' own records, and the series may have further members that aren't given here. A pair of members is compared in the methods that have both. The methods disagree on it if two put it in opposite orders, each by more than any stated margin, and it's otherwise too close to tell if one is within that margin. Signs are counted likewise. A percentage is null where the mean size is within the margin. Agreement between methods doesn't show that they're right.", "quantities": [{"quantity": "the barrier from the start, in eV", "methods_and_checks": ["Plane-wave PAW DFT, with waves that fade out about a cutoff of 510 eV and end at 561, the one k-point (¼, ¼, ¼) and 0.01 eV of Gaussian smearing. A learned potential proposed each route, and r²SCAN and HSE06 each relaxed its ends and its elastic band, unless a member's note says otherwise. The other hybrids are single points on HSE06's path, and the other functionals on r²SCAN's. Each member has its own lowest route, so the partner atoms can differ, as well as what the series changes. A route has a start and an end. Each is this route's own local minimum, with the reactants or the products side by side, and their lowest form can lie well under it. A site alone was relaxed once from the clean stack's structure, with no search for lower forms. Against 10 measured activation energies of H₂'s reaction with dangling bonds and of the H's loss, with zero-point terms, HSE06 was 0.35 eV off on average (16% of their size). That missed our marks, but beat predicting no change between like cases. The others' mean misses were: HISS 0.36 eV (17%), r²SCAN 0.39 eV (18%). At the Si and Ge of a channel, its barriers counted from H₂ in the gas were on average 0.33 eV too low (21%), and its energies to free an H atom 0.48 eV too high (18%). Some of the measured barriers count from H₂ dissolved in the oxide, which could move that first error by 0.1 eV (6%) either way. Those are all in Si, SiGe, SiC or SiO₂, and no other material's, passivant's or step's energy was checked. For SiO₂ on strained Si₀.₅Ge₀.₅(001), the HSE06 barrier for electrons from Si₀.₅Ge₀.₅ into amorphous SiO₂, as a mean over its interfaces, is 0.70 eV (23%) under one laboratory's measurement. On SiO₂ on strained Si₀.₅Ge₀.₅(001): The disorder of so small a cell leaves a built-in field of about 0.5 V/nm in the film, in HSE06, which shifts its levels with depth."], "members": [{"member": "H in a bond of the channel, with the charge +1", "note": "The step is Si–H + H in a bond of the channel → bare Si + H₂, in a cell of charge +1. In r²SCAN another route's start, with the reactants placed otherwise, lies 0.75 eV under this one's, so the barrier from there is that much higher.", "HSE06": 0.67, "HISS": 0.79, "r²SCAN": 0.68}, {"member": "H in a bond of the channel, with the charge −1", "note": "The step is Si–H + H in a bond of the channel → bare Si + H₂, in a cell of charge −1. In HSE06 and r²SCAN H210 starts on Si99 alone, and not midway in a bond. In r²SCAN another route's end, with the products placed otherwise, lies 0.17 eV under this one's, so the barrier from there is that much higher.", "HSE06": 1.25, "HISS": 1.45, "r²SCAN": 1.14}, {"member": "a proton on an anion", "note": "The step is Si–H + H on an anion → bare Si + H₂, in a cell of charge +1. In r²SCAN another route's start, with the reactants placed otherwise, lies 0.12 eV under this one's, so the barrier from there is that much higher. In r²SCAN another route's end, with the products placed otherwise, lies 0.13 eV under this one's, so the barrier from there is that much higher.", "HSE06": 0.31, "HISS": 0.38, "r²SCAN": 0.22}], "agreement": {"margin": 0.05, "all methods": {"on_each_member's_sign": {"agree": 3, "disagree": 0}, "on_each_pair's_order": {"agree": 3, "disagree": 0}}, "HISS against HSE06": {"on_each_member's_sign": {"agree": 3, "disagree": 0}, "on_each_pair's_order": {"agree": 3, "disagree": 0}, "mean_difference": 0.13, "mean_absolute_difference_as_percent_of_the_mean_size": 17.5, "mean_absolute_difference_in_changes_between_members_as_percent_of_their_mean_size": 13.8}, "r²SCAN against HSE06": {"on_each_member's_sign": {"agree": 3, "disagree": 0}, "on_each_pair's_order": {"agree": 3, "disagree": 0}, "mean_difference": -0.0633, "mean_absolute_difference_as_percent_of_the_mean_size": 9.4, "mean_absolute_difference_in_changes_between_members_as_percent_of_their_mean_size": 12.8}}}, {"quantity": "the reverse barrier, in eV", "methods_and_checks": ["Plane-wave PAW DFT, with waves that fade out about a cutoff of 510 eV and end at 561, the one k-point (¼, ¼, ¼) and 0.01 eV of Gaussian smearing. A learned potential proposed each route, and r²SCAN and HSE06 each relaxed its ends and its elastic band, unless a member's note says otherwise. The other hybrids are single points on HSE06's path, and the other functionals on r²SCAN's. Each member has its own lowest route, so the partner atoms can differ, as well as what the series changes. A route has a start and an end. Each is this route's own local minimum, with the reactants or the products side by side, and their lowest form can lie well under it. A site alone was relaxed once from the clean stack's structure, with no search for lower forms. Against 10 measured activation energies of H₂'s reaction with dangling bonds and of the H's loss, with zero-point terms, HSE06 was 0.35 eV off on average (16% of their size). That missed our marks, but beat predicting no change between like cases. The others' mean misses were: HISS 0.36 eV (17%), r²SCAN 0.39 eV (18%). At the Si and Ge of a channel, its barriers counted from H₂ in the gas were on average 0.33 eV too low (21%), and its energies to free an H atom 0.48 eV too high (18%). Some of the measured barriers count from H₂ dissolved in the oxide, which could move that first error by 0.1 eV (6%) either way. Those are all in Si, SiGe, SiC or SiO₂, and no other material's, passivant's or step's energy was checked. For SiO₂ on strained Si₀.₅Ge₀.₅(001), the HSE06 barrier for electrons from Si₀.₅Ge₀.₅ into amorphous SiO₂, as a mean over its interfaces, is 0.70 eV (23%) under one laboratory's measurement. On SiO₂ on strained Si₀.₅Ge₀.₅(001): The disorder of so small a cell leaves a built-in field of about 0.5 V/nm in the film, in HSE06, which shifts its levels with depth."], "members": [{"member": "H in a bond of the channel, with the charge +1", "note": "The step is Si–H + H in a bond of the channel → bare Si + H₂, in a cell of charge +1. In r²SCAN another route's start, with the reactants placed otherwise, lies 0.75 eV under this one's, so the barrier from there is that much higher.", "HSE06": 0.7, "HISS": 0.7}, {"member": "H in a bond of the channel, with the charge −1", "note": "The step is Si–H + H in a bond of the channel → bare Si + H₂, in a cell of charge −1. In HSE06 and r²SCAN H210 starts on Si99 alone, and not midway in a bond. In r²SCAN another route's end, with the products placed otherwise, lies 0.17 eV under this one's, so the barrier from there is that much higher.", "HSE06": 1.08, "HISS": 1.26, "r²SCAN": 1.0}, {"member": "a proton on an anion", "note": "The step is Si–H + H on an anion → bare Si + H₂, in a cell of charge +1. In r²SCAN another route's start, with the reactants placed otherwise, lies 0.12 eV under this one's, so the barrier from there is that much higher. In r²SCAN another route's end, with the products placed otherwise, lies 0.13 eV under this one's, so the barrier from there is that much higher.", "HSE06": 0.21, "HISS": 0.22, "r²SCAN": 0.42}], "agreement": {"margin": 0.05, "all methods": {"on_each_member's_sign": {"agree": 3, "disagree": 0}, "on_each_pair's_order": {"agree": 3, "disagree": 0}}, "HISS against HSE06": {"on_each_member's_sign": {"agree": 3, "disagree": 0}, "on_each_pair's_order": {"agree": 3, "disagree": 0}, "mean_difference": 0.0633, "mean_absolute_difference_as_percent_of_the_mean_size": 9.5, "mean_absolute_difference_in_changes_between_members_as_percent_of_their_mean_size": 20.7}, "r²SCAN against HSE06": {"on_each_member's_sign": {"agree": 2, "disagree": 0}, "on_each_pair's_order": {"agree": 1, "disagree": 0}, "mean_difference": 0.065, "mean_absolute_difference_as_percent_of_the_mean_size": 22.5, "mean_absolute_difference_in_changes_between_members_as_percent_of_their_mean_size": 33.3}}}, {"quantity": "the reaction energy, in eV", "methods_and_checks": ["Plane-wave PAW DFT, with waves that fade out about a cutoff of 510 eV and end at 561, the one k-point (¼, ¼, ¼) and 0.01 eV of Gaussian smearing. A learned potential proposed each route, and r²SCAN and HSE06 each relaxed its ends and its elastic band, unless a member's note says otherwise. The other hybrids are single points on HSE06's path, and the other functionals on r²SCAN's. Each member has its own lowest route, so the partner atoms can differ, as well as what the series changes. A route has a start and an end. Each is this route's own local minimum, with the reactants or the products side by side, and their lowest form can lie well under it. A site alone was relaxed once from the clean stack's structure, with no search for lower forms. Against 10 measured activation energies of H₂'s reaction with dangling bonds and of the H's loss, with zero-point terms, HSE06 was 0.35 eV off on average (16% of their size). That missed our marks, but beat predicting no change between like cases. The others' mean misses were: HISS 0.36 eV (17%), r²SCAN 0.39 eV (18%). At the Si and Ge of a channel, its barriers counted from H₂ in the gas were on average 0.33 eV too low (21%), and its energies to free an H atom 0.48 eV too high (18%). Some of the measured barriers count from H₂ dissolved in the oxide, which could move that first error by 0.1 eV (6%) either way. Those are all in Si, SiGe, SiC or SiO₂, and no other material's, passivant's or step's energy was checked. For SiO₂ on strained Si₀.₅Ge₀.₅(001), the HSE06 barrier for electrons from Si₀.₅Ge₀.₅ into amorphous SiO₂, as a mean over its interfaces, is 0.70 eV (23%) under one laboratory's measurement. On SiO₂ on strained Si₀.₅Ge₀.₅(001): The disorder of so small a cell leaves a built-in field of about 0.5 V/nm in the film, in HSE06, which shifts its levels with depth."], "members": [{"member": "H in a bond of the channel, with the charge +1", "note": "The step is Si–H + H in a bond of the channel → bare Si + H₂, in a cell of charge +1. In r²SCAN another route's start, with the reactants placed otherwise, lies 0.75 eV under this one's, so the barrier from there is that much higher.", "HSE06": -0.03, "HISS": 0.09}, {"member": "H in a bond of the channel, with the charge −1", "note": "The step is Si–H + H in a bond of the channel → bare Si + H₂, in a cell of charge −1. In HSE06 and r²SCAN H210 starts on Si99 alone, and not midway in a bond. In r²SCAN another route's end, with the products placed otherwise, lies 0.17 eV under this one's, so the barrier from there is that much higher.", "HSE06": 0.17, "HISS": 0.19, "r²SCAN": 0.14}, {"member": "a proton on an anion", "note": "The step is Si–H + H on an anion → bare Si + H₂, in a cell of charge +1. In r²SCAN another route's start, with the reactants placed otherwise, lies 0.12 eV under this one's, so the barrier from there is that much higher. In r²SCAN another route's end, with the products placed otherwise, lies 0.13 eV under this one's, so the barrier from there is that much higher.", "HSE06": 0.1, "HISS": 0.16, "r²SCAN": -0.2}], "agreement": {"margin": 0.05, "all methods": {"on_each_member's_sign": {"agree": 1, "disagree": 1, "too_close_to_tell": 1}, "on_each_pair's_order": {"agree": 2, "disagree": 0, "too_close_to_tell": 1}}, "HISS against HSE06": {"on_each_member's_sign": {"agree": 2, "disagree": 0, "too_close_to_tell": 1}, "on_each_pair's_order": {"agree": 2, "disagree": 0, "too_close_to_tell": 1}, "mean_difference": 0.0667, "mean_absolute_difference_as_percent_of_the_mean_size": 66.7, "mean_absolute_difference_in_changes_between_members_as_percent_of_their_mean_size": 50.0}, "r²SCAN against HSE06": {"on_each_member's_sign": {"agree": 1, "disagree": 1}, "on_each_pair's_order": {"agree": 1, "disagree": 0}, "mean_difference": -0.165, "mean_absolute_difference_as_percent_of_the_mean_size": 122.2, "mean_absolute_difference_in_changes_between_members_as_percent_of_their_mean_size": 385.7}}}]}